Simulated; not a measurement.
{"formula": "C19H12F5NO2S", "space_group": "P-1", "property": "electric field gradients and quadrupole couplings", "method": {"name": "r²SCAN+rVV10", "program": "dft", "known_error": "In our tests on 74 crystals, 83 quadrupole couplings of various elements lay typically 10% from the measured ones, and within 25% four times in five, though small ones can be far off."}, "notes": ["The gradients are for atoms at rest. Vzz is the tensor's principal value of largest size. A coupling is the size of eQVzz/h, for the isotope's tabulated quadrupole moment Q (Stone, IAEA, INDC(NDS)-0833, 2021). A site's number counts its element's sites in the structure's order.", "Our tests had no ²H, and no ¹⁴N in a molecule. Where water or a CH₃, NH₃ or NH₄ group turns, a measured coupling is an average, and can be far smaller.", "The remaining notes are on the crystal's structure and ground state.", "In a crystal of molecules, the gap in r²SCAN+rVV10 was typically 35 to 45% narrower than by G₀W₀ in our tests."], "structure": {"cell": {"a": 8.896, "b": 10.029, "c": 10.28, "alpha": 97.76, "beta": 112.47, "gamma": 101.2}, "sites": [["C", "2i", 0.0206, 0.3393, 0.3004], ["C", "2i", 0.0356, 0.7269, 0.8435], ["C", "2i", 0.0557, 0.1924, 0.1153], ["C", "2i", 0.1689, 0.3243, 0.4018], ["C", "2i", 0.1889, 0.2505, 0.7972], ["C", "2i", 0.2029, 0.1783, 0.2193], ["C", "2i", 0.223, 0.3669, 0.9038], ["C", "2i", 0.2643, 0.2443, 0.3648], ["C", "2i", 0.2666, 0.7829, 0.3239], ["C", "2i", 0.2684, 0.7007, 0.4227], ["C", "2i", 0.2922, 0.1602, 0.8268], ["C", "2i", 0.3595, 0.395, 0.0392], ["C", "2i", 0.3912, 0.5169, 0.1565], ["C", "2i", 0.4257, 0.2322, 0.4734], ["C", "2i", 0.4311, 0.1875, 0.9589], ["C", "2i", 0.4289, 0.1463, 0.5712], ["C", "2i", 0.416, 0.8593, 0.3268], ["C", "2i", 0.4225, 0.6937, 0.5232], ["C", "2i", 0.4642, 0.3053, 0.0637], ["H", "2i", 0.0829, 0.2286, 0.6925], ["H", "2i", 0.1425, 0.4373, 0.8825], ["H", "2i", 0.1655, 0.069, 0.4816], ["H", "2i", 0.1482, 0.7901, 0.244], ["H", "2i", 0.1519, 0.6439, 0.4235], ["H", "2i", 0.3495, 0.4827, 0.2369], ["H", "2i", 0.3236, 0.5921, 0.1143], ["H", "2i", 0.4127, 0.9263, 0.2524], ["H", "2i", 0.4268, 0.6295, 0.6006], ["H", "2i", 0.4278, 0.674, 0.833], ["H", "2i", 0.5106, 0.1168, 0.9803], ["H", "2i", 0.4745, 0.4295, 0.7862], ["O", "2i", 0.0642, 0.9459, 0.6313], ["O", "2i", 0.356, 0.9269, 0.7544], ["N", "2i", 0.2757, 0.0645, 0.5606], ["S", "2i", 0.2438, 0.0096, 0.6938], ["F", "2i", -0.0013, 0.8698, 0.0234], ["F", "2i", 0.0704, 0.5867, 0.6598], ["F", "2i", 0.1785, 0.7145, 0.9424], ["F", "2i", 0.2176, 0.3871, 0.5402], ["F", "2i", 0.2868, 0.0989, 0.1766]], "relaxed_in": "r²SCAN+rVV10", "starting_structure": "a measured one from the Crystallography Open Database"}, "values": {"sites": {"C1": {"Vzz_1e21_V_per_m2": 4.29, "asymmetry": 0.37}, "C2": {"Vzz_1e21_V_per_m2": 4.15, "asymmetry": 0.54}, "C3": {"Vzz_1e21_V_per_m2": 4.21, "asymmetry": 0.41}, "C4": {"Vzz_1e21_V_per_m2": 4.08, "asymmetry": 0.64}, "C5": {"Vzz_1e21_V_per_m2": 2.95, "asymmetry": 0.18}, "C6": {"Vzz_1e21_V_per_m2": 3.84, "asymmetry": 0.72}, "C7": {"Vzz_1e21_V_per_m2": 2.54, "asymmetry": 0.18}, "C8": {"Vzz_1e21_V_per_m2": 0.95, "asymmetry": 0.08}, "C9": {"Vzz_1e21_V_per_m2": 3.15, "asymmetry": 0.1}, "C10": {"Vzz_1e21_V_per_m2": 2.47, "asymmetry": 0.19}, "C11": {"Vzz_1e21_V_per_m2": -2.07, "asymmetry": 0.22}, "C12": {"Vzz_1e21_V_per_m2": 3.54, "asymmetry": 0.16}, "C13": {"Vzz_1e21_V_per_m2": 0.82, "asymmetry": 0.6}, "C14": {"Vzz_1e21_V_per_m2": -1.47, "asymmetry": 0.25}, "C15": {"Vzz_1e21_V_per_m2": 3.33, "asymmetry": 0.21}, "C16": {"Vzz_1e21_V_per_m2": -2.98, "asymmetry": 0.08}, "C17": {"Vzz_1e21_V_per_m2": 2.35, "asymmetry": 0.39}, "C18": {"Vzz_1e21_V_per_m2": 2.89, "asymmetry": 0.23}, "C19": {"Vzz_1e21_V_per_m2": 2.71, "asymmetry": 0.09}, "H1": {"Vzz_1e21_V_per_m2": 2.84, "asymmetry": 0.07, "isotope": "2H", "quadrupole_coupling_size_MHz": 0.196, "highest_NQR_line_MHz": 0.151}, "H2": {"Vzz_1e21_V_per_m2": 2.89, "asymmetry": 0.07, "isotope": "2H", "quadrupole_coupling_size_MHz": 0.199, "highest_NQR_line_MHz": 0.153}, "H3": {"Vzz_1e21_V_per_m2": 3.17, "asymmetry": 0.21, "isotope": "2H", "quadrupole_coupling_size_MHz": 0.219, "highest_NQR_line_MHz": 0.176}, "H4": {"Vzz_1e21_V_per_m2": 2.87, "asymmetry": 0.06, "isotope": "2H", "quadrupole_coupling_size_MHz": 0.199, "highest_NQR_line_MHz": 0.152}, "H5": {"Vzz_1e21_V_per_m2": 2.89, "asymmetry": 0.07, "isotope": "2H", "quadrupole_coupling_size_MHz": 0.2, "highest_NQR_line_MHz": 0.153}, "H6": {"Vzz_1e21_V_per_m2": 2.77, "asymmetry": 0.02, "isotope": "2H", "quadrupole_coupling_size_MHz": 0.191, "highest_NQR_line_MHz": 0.145}, "H7": {"Vzz_1e21_V_per_m2": 2.85, "asymmetry": 0.04, "isotope": "2H", "quadrupole_coupling_size_MHz": 0.197, "highest_NQR_line_MHz": 0.149}, "H8": {"Vzz_1e21_V_per_m2": 2.87, "asymmetry": 0.08, "isotope": "2H", "quadrupole_coupling_size_MHz": 0.198, "highest_NQR_line_MHz": 0.153}, "H9": {"Vzz_1e21_V_per_m2": 2.89, "asymmetry": 0.07, "isotope": "2H", "quadrupole_coupling_size_MHz": 0.2, "highest_NQR_line_MHz": 0.153}, "H10": {"Vzz_1e21_V_per_m2": 2.86, "asymmetry": 0.07, "isotope": "2H", "quadrupole_coupling_size_MHz": 0.198, "highest_NQR_line_MHz": 0.151}, "H11": {"Vzz_1e21_V_per_m2": 2.88, "asymmetry": 0.04, "isotope": "2H", "quadrupole_coupling_size_MHz": 0.199, "highest_NQR_line_MHz": 0.151}, "H12": {"Vzz_1e21_V_per_m2": 2.8, "asymmetry": 0.03, "isotope": "2H", "quadrupole_coupling_size_MHz": 0.193, "highest_NQR_line_MHz": 0.146}, "O1": {"Vzz_1e21_V_per_m2": 12.4, "asymmetry": 0.06, "isotope": "17O", "quadrupole_coupling_size_MHz": 7.69, "highest_NQR_line_MHz": 2.31}, "O2": {"Vzz_1e21_V_per_m2": 11.3, "asymmetry": 0.23, "isotope": "17O", "quadrupole_coupling_size_MHz": 7.02, "highest_NQR_line_MHz": 2.09}, "N": {"Vzz_1e21_V_per_m2": -9.82, "asymmetry": 0.35, "Vzz_axis": "at 80° to the line to its nearest atom, an H", "isotope": "14N", "quadrupole_coupling_size_MHz": 4.85, "highest_NQR_line_MHz": 4.06}, "S": {"Vzz_1e21_V_per_m2": 5.12, "asymmetry": 0.25, "isotope": "33S", "quadrupole_coupling_size_MHz": 8.59, "highest_NQR_line_MHz": 4.34}, "F1": {"Vzz_1e21_V_per_m2": 29.3, "asymmetry": 0.11}, "F2": {"Vzz_1e21_V_per_m2": 29.0, "asymmetry": 0.12}, "F3": {"Vzz_1e21_V_per_m2": 28.9, "asymmetry": 0.14}, "F4": {"Vzz_1e21_V_per_m2": 28.4, "asymmetry": 0.16}, "F5": {"Vzz_1e21_V_per_m2": 28.7, "asymmetry": 0.15}}}, "ground_state": {"method": "r²SCAN+rVV10", "program": "dft", "energy_above_hull_meV_per_atom": 338, "magnetic_order": "none"}, "notes_on_the_results": {"notes": ["By Löwdin's projections, N's p orbital along the axis of Vzz holds 1.73 electrons, and the two across it 1.26 each on average. These counts move charge from anions to cations, so they compare only between sites with like neighbours, and to about 0.03 electron. In our tests such counts followed large changes of a gradient, but not always those of about 10%.", "The remaining notes are on the crystal's structure and ground state.", "Its volume ends 5% smaller than in the measured structure from which it began. The calculation leaves out thermal and zero-point expansion."]}, "run_times": {"this_property": ["r²SCAN+rVV10 single point with electric field gradients (80 atoms, 60 k-points): 58 s on 16 vCPUs (Intel Xeon).", "r²SCAN+rVV10 single point (80 atoms, 60 k-points): 1.9 min on 16 vCPUs (Intel Xeon).", "Together these used 47 vCPU-minutes."]}}